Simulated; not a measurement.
{"formula": "Na3Tm2ScSe6", "space_group": "C2/m", "property": "relaxed structure and formation energy", "method": {"name": "r²SCAN", "program": "our DFT code", "known_error": "On compounds of trivalent lanthanides with 4f in the core in our tests, it missed measured volumes by 1.5% and five formation enthalpies by 0.1 eV per atom on average. Its competing phases and elements may have used any of our builds. Put on one zero, their energies agreed within 0.13 meV per atom in nine of ten, but about one magnetic run in fifty ended in another state."}, "notes": ["A learned potential took the relaxation's first steps, and DFT finished it. No distortion of lower symmetry was looked for, except any that an order of spins or orbitals brings, so the crystal may be unstable against one.", "The hull is built from a list of measured and predicted phases of these elements, in the same method. Most of those were relaxed by a learned potential and then loosely by DFT, which in a few left the potential's cell as it was.", "A label such as Na1 counts that element's sites, in the structure's order.", "The formation energy is relative to bcc Na, hcp Tm (taken without spin, though weak 5d moments would lower that metal by about 25 meV per atom in r²SCAN with 4f frozen), hcp Sc (ferromagnetic in r²SCAN, unlike the real metal; the moments lower that metal by about 40 meV per Sc atom) and trigonal Se.", "Our list of phases has no other structure of this formula, so none was compared.", "Tm is calculated as trivalent, with its 4f electrons held in the core, so their moment and levels are left out. Its PAW file is pslibrary's, regenerated with an added f projector that was set by agreement with VASP.", "Holding 4f in the core leaves false steps in formation energy from one lanthanide to the next. The energy above the hull mostly cancels these steps. A frozen 4f shell overstates the lanthanides' contraction. In our r²SCAN tests against measured cells, insulators' volumes were typically 2% too large with Pr or Nd and 1 to 2% too small with Dy to Tm, against 0.5% too large with Y, La or Lu. Tm's empty 4f level may really lie below the conduction band, and narrow the gap.", "The gap in r²SCAN is usually too narrow, unless a real 4f level lies inside it."], "structure": {"cell": {"a": 6.968, "b": 12.071, "c": 7.282, "beta": 108.61}, "sites": [["Na", "2a", 0, 0, 0], ["Na", "4g", 0, 0.3322, 0], ["Tm", "4h", 0, 0.1665, 0.5], ["Sc", "2d", 0, 0.5, 0.5], ["Se", "4i", 0.25, 0, 0.7247], ["Se", "8j", 0.2376, 0.3374, 0.7251]], "relaxed_in": "r²SCAN", "before_relaxation": {"source": "a calculated one from the Alexandria database", "space_group": "C2/m", "cell": {"a": 7.005, "b": 12.137, "c": 7.369, "beta": 108.5}, "sites": [["Na", "2a", 0, 0, 0], ["Na", "4g", 0, 0.3318, 0], ["Tm", "4h", 0, 0.1664, 0.5], ["Sc", "2d", 0, 0.5, 0.5], ["Se", "4i", 0.2503, 0, 0.7236], ["Se", "8j", 0.237, 0.3376, 0.724]]}}, "values": {"formation_energy_eV_per_atom": -1.937, "energy_above_hull_meV_per_atom": 3, "band_gap_eV": 2.02, "gap_is_direct": false, "least_direct_gap_eV": 2.55, "density_g_per_cm3": 5.3, "volume_Å3_per_atom": 24.19, "magnetic_order_without_4f_moments": "none", "dimensions_of_bonding": 3, "is_polar": false, "nearest_neighbours_Å": {"Sc–Se": 2.74, "Tm–Se": 2.82, "Na–Se": 2.98}, "neighbours": {"Na1": "6 Se (4 at 2.98 and 2 at 3.05 Å) [NaSe₆ octahedron, angles 82 to 98°]", "Na2": "6 Se (2 at 2.98, 2 at 2.99 and 2 at 3.03 Å) [NaSe₆ octahedron, angles 82 to 96°]", "Tm": "6 Se at 2.82 Å [TmSe₆ octahedron, angles 86 to 93°]", "Sc": "6 Se (2 at 2.74 and 4 at 2.75 Å) [ScSe₆ octahedron]", "Se1": "1 Sc at 2.74 Å, 2 Tm at 2.82 Å and 3 Na (2 at 2.99 and 1 at 3.05 Å)", "Se2": "1 Sc at 2.75 Å, 2 Tm at 2.82 Å and 3 Na (2 at 2.98 and 1 at 3.03 Å)"}, "lowest_mixture_of_other_formulas": [{"formula": "NaTmSe2", "space_group": "R-3m", "share_of_atoms": 0.667, "formation_energy_eV_per_atom": -1.989, "structure_is_by_analogy": true}, {"formula": "NaScSe2", "space_group": "R-3m", "share_of_atoms": 0.333, "formation_energy_eV_per_atom": -1.843, "structure_is_by_analogy": true}], "energy_above_that_mixture_meV_per_atom": 3}, "notes_on_the_results": {"notes": ["Through its 6 Se, each Na shares edges with 6 Na, 4 Tm and 2 Sc, and corners with 4 Tm and 2 Sc. Through its 6 Se, Tm shares edges with 6 Na, 3 Tm and 3 Sc, and corners with 6 Na. Through its 6 Se, Sc shares edges with 6 Na and 6 Tm, and corners with 6 Na.", "No moments survive from a start with parallel spins.", "The band gap is indirect, from Γ to the zone-boundary point k = (0, 1, 0). The least direct gap lies at a point near k = (0, 0.76, 0.01). Here k is in the reciprocal axes of the conventional cell."]}, "run_times": {"relaxation_and_ground_state": ["The learned potential PET-OMat, first guess at the structure, which DFT may not use (12 atoms): 9 s on 4 vCPUs (AMD EPYC).", "Our DFT code, r²SCAN single point, 2 runs (12 atoms): 8 s (36 k-points, spin-polarised) and 11 s (135 k-points) on 4 vCPUs (AMD EPYC).", "Our DFT code, r²SCAN relaxation (12 atoms, 36 k-points, 5 steps): 9 s on 4 vCPUs (AMD EPYC).", "Our DFT code, r²SCAN single point with band energies (12 atoms, 36 k-points, bands at 79 k-points): 12 s on 16 vCPUs (Intel Xeon).", "Our DFT code, r²SCAN single point with band energies, 2 runs (12 atoms, 36 k-points): 8 s (bands at 15 k-points) and 10 s (bands at 47 k-points) on 4 vCPUs (AMD EPYC).", "Together these used 6.9 vCPU-minutes."]}}